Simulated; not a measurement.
{"formula": "Ni2TiO4", "space_group": "Fd-3m", "property": "lattice thermal conductivity", "of": {"temperature_K": 300}, "method": {"name": "the phonons' Boltzmann equation with three-phonon, four-phonon and isotope scattering but none by spins, and wave-like tunnelling between branches, on forces from r²SCAN+U", "program": "The DFT code, phono3py 4.13 and FourPhonon 1.3, with our own scripts for the force constants", "known_error": "In our test of r²SCAN near 300 K on 44 crystals that are bonded in three dimensions, it lay typically 13% above single crystals' measured values and 50% above polycrystals', and one in ten was off by a factor of 2. None of those was a metal or a magnet, or held hydrogen."}, "notes": ["The crystal is taken as perfectly ordered, and any mixing of its elements on one kind of site, as in a solid solution, would usually lower the conductivity, and greatly if their masses differ widely.", "The conductivity is a mean over directions, for the perfect lattice as it is at 0 K, whether or not that survives to this temperature.", "The force constants were fitted to the forces in 44 randomly displaced supercells, with Born charges found by perturbation theory with PBEsol+U, on the crystal as relaxed in that, with a U of 6.2 eV on Ni.", "The forces are those of the ferromagnetic state that was calculated, at 0 K. Heat that the spins carry is left out, and so is their scattering of phonons. That scattering would lower the lattice's part, above all where the spins are disordered. In our test at 300 K, MnF₂, MnO and MnTe, and NiO and Fe₂O₃ with a U, came out at 0.7 to 1.4 times their measured conductivities, but Cr₂O₃ at 3.4 times.", "The strongest bonds set the cubic forces' share, which says little of a loosely held atom.", "The carriers' medians are weighted by the heat that each mode carries, and that of the free path needn't be the product of the other two. These medians follow whichever modes still carry the heat, so more scattering can raise them.", "Branches are counted from the lowest at each wavevector.", "The phonons' mesh has 729 wavevectors, and a listed mode's share of the heat is that of all its equivalent wavevectors together. The modes nearest Γ also stand for the longer waves that the mesh misses, so their shares, and those of the lowest frequencies, depend on the mesh.", "Tunnelling between branches is in the conductivity, and is left out of the shares of the heat and of the medians.", "The grains' walls are taken to scatter every phonon.", "The heat capacity and the diffusivity too are the vibrations' alone.", "Wavevectors q are in the reciprocal axes of the conventional cell.", "The remaining notes are on the crystal's structure and ground state.", "In our tests on oxides of divalent Mn or Ni, the gap in r²SCAN with a U was mostly too narrow, by up to 1.8 eV.", "r²SCAN+U can choose the wrong magnetic order, or give one to a crystal that really has none."], "structure": {"origin_choice": 2, "cell": {"a": 8.352}, "sites": [["Ni", "16c", 0, 0, 0], ["Ti", "8b", 0.375, 0.375, 0.375], ["O", "32e", 0.2477, 0.2477, 0.2477]], "relaxed_in": "r²SCAN+U (U = 2.4 eV on Ni and 1.4 eV on Ti)", "starting_structure": "a calculated one from the Alexandria database"}, "values": {"conductivity_W_per_m_K": 24, "isotopically_pure_conductivity_W_per_m_K": 25, "conductivity_in_100_nm_grains_W_per_m_K": 11, "frequency_below_which_heat_is_carried_in_100_nm_grains_cm-1": {"50%": 116, "90%": 254}, "percent_of_heat_by_the_lowest_three_branches_in_100_nm_grains": 68, "lattice_thermal_diffusivity_mm2_per_s": 8.0, "isochoric_heat_capacity_MJ_per_m3_K": 3.04, "heat_carriers": {"median_free_path_nm": 140, "median_speed_km_per_s": 3.8, "median_lifetime_ps": 26, "percent_of_heat_capacity_that_carries_half_the_heat": 0.54}, "frequency_below_which_heat_is_carried_cm-1": {"50%": 73, "90%": 189}, "percent_of_heat_by_frequency_cm-1": {"0 to 50": 25, "50 to 75": 26, "75 to 100": 13, "100 to 125": 14, "125 to 150": 7, "150 to 175": 2, "175 to 200": 4, "200 to 225": 2, "225 to 250": 2, "over 250": 5}, "percent_of_heat_by_branch": {"1": 22, "2": 36, "3": 27, "4": 1, "5": 1, "6": 2, "7 to 42": 11}, "modes_that_carry_the_most_heat": [{"branch": 3, "at": "q = (1/9, 1/9, 1/9)", "equivalent_wavevectors": 8, "frequency_cm-1": 58, "speed_km_per_s": 7.4, "lifetime_ps": 100, "percent_of_heat": 13.4}, {"branch": 1, "at": "q = (2/9, 0, 0)", "equivalent_wavevectors": 6, "frequency_cm-1": 35, "speed_km_per_s": 3.9, "lifetime_ps": 240, "percent_of_heat": 6.1}, {"branch": 2, "at": "q = (2/9, 0, 0)", "equivalent_wavevectors": 6, "frequency_cm-1": 35, "speed_km_per_s": 3.9, "lifetime_ps": 240, "percent_of_heat": 6.1}, {"branch": 2, "at": "q = (2/9, 2/9, 0)", "equivalent_wavevectors": 12, "frequency_cm-1": 50, "speed_km_per_s": 3.9, "lifetime_ps": 110, "percent_of_heat": 4.7}, {"branch": 2, "at": "q = (1/9, 1/9, 1/9)", "equivalent_wavevectors": 8, "frequency_cm-1": 28, "speed_km_per_s": 3.6, "lifetime_ps": 120, "percent_of_heat": 3.7}, {"branch": 1, "at": "q = (1/9, 1/9, 1/9)", "equivalent_wavevectors": 8, "frequency_cm-1": 28, "speed_km_per_s": 3.6, "lifetime_ps": 120, "percent_of_heat": 3.7}, {"branch": 3, "at": "q = (2/9, 2/9, 0)", "equivalent_wavevectors": 12, "frequency_cm-1": 92, "speed_km_per_s": 7.0, "lifetime_ps": 26, "percent_of_heat": 3.5}, {"branch": 2, "at": "q = (1/3, 1/9, 1/9)", "equivalent_wavevectors": 24, "frequency_cm-1": 56, "speed_km_per_s": 3.7, "lifetime_ps": 50, "percent_of_heat": 3.5}], "heat_capacity_weighted_anharmonic_linewidth_percent_of_frequency": 1.3, "cubic_forces_at_classical_thermal_displacements_percent_of_harmonic": 17, "four_phonon_percent_of_heat_carrying_phonons_scattering": 4, "tunnelling_percent_of_conductivity": 2}, "ground_state": {"method": "r²SCAN+U", "program": "dft", "energy_above_hull_meV_per_atom": 3, "magnetic_order": "ferromagnetic"}, "notes_on_the_results": {"notes": ["The conductivity would be 4% higher without four-phonon scattering, and unchanged in the relaxation-time approximation.", "Our own correction for the longest sound waves, which phono3py's mesh samples poorly, gives 16% of the conductivity.", "Tunnelling isn't calculated again for the mean values without four-phonon scattering, with one isotope of each element and in grains, but is held at 0.55 W/(m K).", "By the fitted force constants, the lowest optical mode at Γ is 163 cm⁻¹, with 89% of its kinetic energy on Ni and 11% on O; and the lowest mode of the waves that double the cell, at L, is 112 cm⁻¹, moving the atoms mostly across the wavevector, with 65% of its kinetic energy on Ni and 26% on O.", "A separate calculation of its harmonic spectrum, by frozen waves, found no imaginary mode at its own wavevectors.", "The remaining notes are on the crystal's structure and ground state.", "The gap depends on the magnetic order: on the k-points of the final runs in r²SCAN+U, an order with opposed spins at +0.7 meV per Ni has a gap about 0.3 eV wider than the given order's."]}, "run_times": {"this_property": ["Drawing of randomly displaced supercells: 1 s on 4 vCPUs (Intel Xeon).", "r²SCAN+U single point, 48 runs (spin-polarised): from 15 s (56 atoms, 6 k-points) to 53 s (70 atoms, 12 k-points) on 16 vCPUs (AMD EPYC), summing to 23 min.", "PBEsol+U single point, 2 runs (14 atoms, spin-polarised): 9 s (4×4×4 k-mesh) and 13 s (7×7×7 k-mesh) on 4 vCPUs (AMD EPYC).", "PBEsol+U relaxation (14 atoms, 4×4×4 k-mesh, spin-polarised, 5 steps): 13 s on 4 vCPUs (AMD EPYC).", "PBEsol+U single point with band energies, 2 runs (14 atoms, 7×7×7 k-mesh, spin-polarised): 12 s (bands at 2 k-points) and 13 s (bands at 33 k-points) on 4 vCPUs (AMD EPYC).", "PBEsol+U DFPT permittivity and Born charges with their ground state (14 atoms, 4×4×4 k-mesh, 4×4×4 k-mesh for the field's response in a reduced basis, spin-polarised): 1.7 min on 4 vCPUs (AMD EPYC).", "phono3py and FourPhonon, phonon Boltzmann transport with three-phonon scattering and randomly sampled four-phonon processes, after a fit of force constants to given forces (14 atoms, 729 three-phonon q-points): 75 s on 16 vCPUs (AMD EPYC).", "Together these used 6.7 vCPU-hours."]}}